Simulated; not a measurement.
{"formula": "C14H26Cu2N4O10", "space_group": "P-1", "property": "surface energy and band edges", "of": {"face": "(0 1 -1)", "terminations": ["Cu, with H at 0.17 Å, H at 0.48 Å and H2O at 0.74 Å beneath it as cut", "H, with H at 0.31 Å and H2NO at 0.61 Å beneath it as cut"]}, "method": {"name": "r²SCAN+rVV10 on a slab", "program": "dft"}, "notes": ["The cut breaks 2.6 Cu–O (2.03 to 2.37 Å) and 1.3 N–Cu (2.00 Å) bonds per nm², besides 2.6 H···O (2.07 Å) hydrogen bonds, for the two new faces together.", "The slab's two sides differ, so its energy and stress are their means, and any pair of numbers is in the order of the terminations.", "The slab is bare and stoichiometric. A learned potential (PET-OMat) chose its cut.", "The remaining notes are on the crystal's structure and ground state.", "r²SCAN binds monovalent Cu in oxides too weakly against divalent Cu and the metal, by about 0.1 eV for each Cu atom in our test against measurement. So it makes Cu₂O unstable against CuO and Cu, though the real one is stable.", "Without a U, the gap in r²SCAN+rVV10 of a compound with moments on an open d shell can be several times too narrow.", "r²SCAN+rVV10 can choose the wrong magnetic order, or give one to a crystal that really has none."], "caution": "Some of these results are doubtful; see the notes after them.", "values": {"mean_surface_energy_J_per_m2": null, "ionisation_energy_eV": null, "electron_affinity_eV": null}, "structure": {"cell": {"a": 7.357, "b": 8.605, "c": 8.788, "alpha": 100.45, "beta": 93.25, "gamma": 114.87}, "sites": [["N", "2i", 0.1063, 0.8751, 0.1259], ["N", "2i", 0.3428, 0.5329, 0.1707], ["H", "2i", 0.0169, 0.2286, 0.8539], ["H", "2i", 0.104, 0.2881, 0.5859], ["H", "2i", 0.1744, 0.8242, 0.0464], ["H", "2i", 0.1706, 0.0173, 0.3598], ["H", "2i", 0.2249, 0.4121, 0.166], ["H", "2i", 0.282, 0.6093, 0.1353], ["H", "2i", 0.3099, 0.8941, 0.32], ["H", "2i", 0.3004, 0.1202, 0.853], ["H", "2i", 0.3452, 0.6354, 0.4108], ["H", "2i", 0.3743, 0.0883, 0.25], ["H", "2i", 0.4581, 0.1877, 0.0091], ["H", "2i", 0.4216, 0.2652, 0.661], ["H", "2i", 0.4956, 0.5206, 0.373], ["Cu", "1a", 0, 0, 0], ["Cu", "1e", 0.5, 0.5, 0], ["C", "2i", 0.0464, 0.6614, 0.6021], ["C", "2i", 0.056, 0.3799, 0.5482], ["C", "2i", 0.0787, 0.8311, 0.7091], ["C", "2i", 0.1043, 0.5403, 0.6509], ["C", "2i", 0.2321, 0.586, 0.8064], ["C", "2i", 0.2484, 0.974, 0.2723], ["C", "2i", 0.4461, 0.6112, 0.3333], ["O", "2i", 0.0346, 0.1885, 0.1842], ["O", "2i", 0.1981, 0.9727, 0.6819], ["O", "2i", 0.26, 0.4617, 0.8461], ["O", "2i", 0.3072, 0.7419, 0.884], ["O", "2i", 0.3351, 0.1897, 0.9622]], "relaxed_in": "r²SCAN+rVV10", "starting_structure": "a measured one from the Crystallography Open Database", "slab": {"atoms": 168, "thickness_A": 19.4, "surface_cell": {"a": 7.36, "b": 10.83, "gamma": 107.4}}}, "ground_state": {"method": "r²SCAN+rVV10", "program": "dft", "energy_above_hull_meV_per_atom": 142, "magnetic_order": "ferromagnetic", "kind_of_order_is_decided_in_this_method": false}, "notes_on_the_results": {"notes": ["As cut, the slab has an electric field inside, from a polar cut or from charge that passes between its sides, and it wasn't relaxed. Another termination of this face needn't have one. Such a field tilts a slab's levels, and makes its energy depend on its thickness. So its figures are unreliable, and none is given as a value.", "The remaining notes are on the crystal's structure and ground state.", "The magnetic order is undecided, since the lowest states are too close to rank with confidence."], "on_the_method": {"known_error": "None applies, since it gives no value."}}, "run_times": {"this_property": ["The learned potential PET-OMat, first guess at the structure, which DFT may not use (56 atoms): 22 s on 4 vCPUs (Intel Xeon).", "The learned potential PET-OMat, screening and relaxations of candidate slabs, 10 runs: from 9 s (at most 96 atoms) to 22 min (at most 200 atoms, 13 faces) on 16 vCPUs, summing to 47 min.", "r²SCAN+rVV10 relaxation in a fixed cell, 2 runs (4 k-points, spin-polarised, cell with vacuum): 3.0 min (168 atoms, 14 steps) and 10 min (280 atoms, 23 steps) on 16 vCPUs.", "r²SCAN+rVV10 single point, 24 runs (spin-polarised): from 14 s (56 atoms, 24 k-points) to 16 min (168 atoms, 56 k-points, cell with vacuum) on 16 vCPUs, summing to 1.7 h.", "r²SCAN+rVV10 single point with band energies, 2 runs (spin-polarised): 14 s (56 atoms, 18 k-points, bands at 1 k-point) and 5.2 min (280 atoms, 4 k-points, bands at 14 k-points, cell with vacuum) on 16 vCPUs.", "HSE06 single point with band energies (56 atoms, 18 k-points, bands at 4 k-points, spin-polarised): 77 s on 16 vCPUs (Intel Xeon).", "HSE06 single point (168 atoms, 4 k-points, spin-polarised, cell with vacuum): 10 min on 16 vCPUs (AMD EPYC).", "Together these used 47 vCPU-hours.", "These runs were for 7 cuts of its faces together."]}}